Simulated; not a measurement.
{"material": "amorphous Si₇₇B₂₃ oxynitride with 50% N", "nominal_atomic_percent": {"B": 9.17, "N": 30.06, "O": 30.06, "Si": 30.7}, "how_its_cells_were_made": "The learned potential PET-MAD-S 1.6 cooled 6 melts of about 101 atoms (starting temperature 4000 to 4400 K) at 110 to 120 K/ps, with its pressure corrected to DFT's, to 45% of their starting temperature, and then to 300 K in a few ps. VASP, in r²SCAN+rVV10 without spin, then relaxed each glass's atoms and volume at 0 K. Springs kept the hot anions from pairing. So fast a quench leaves more disorder than a real glass has, and the composition may really crystallise or unmix.", "caution": "Some of these results are doubtful; see the notes after them.", "cell": "Number 4 of 6. One cell's values scatter about the glass's.", "atoms_in_the_cell": {"B": 9, "N": 29, "O": 30, "Si": 30}, "structure": {"method": "A learned potential's quench, last relaxed in r²SCAN+rVV10 by our DFT code.", "cubic_cell_side_angstrom": 10.608, "positions_angstrom": {"B": [[0.78, 3.58, 0.55], [7.78, 5.86, 1.44], [10.16, 5.41, 5.23], [3.86, 4.84, 5.08], [6.88, 5.77, 8.32], [4.36, 5.18, 1.56], [7.64, 8.34, 2.18], [5.8, 6.72, 2.36], [5.01, 2.5, 3.99]], "N": [[2.45, 9.18, 9.82], [8.18, 7.93, 5.04], [2.82, 7.54, 6.22], [5.48, 2.18, 6.92], [7.19, 6.94, 2.18], [9.13, 5.63, 1.01], [4.97, 8.97, 4.72], [8.19, 5.35, 8.89], [1.06, 4.31, 10.15], [3.61, 1.08, 8.75], [8.07, 1.41, 8.26], [6.78, 6.82, 7.37], [5.68, 4.89, 8.6], [2.49, 8.24, 3.59], [9.15, 5.63, 6.28], [0.39, 2.98, 1.71], [4.05, 4.97, 6.5], [0.08, 9.43, 4.38], [4.08, 1.9, 3.09], [10.19, 4.1, 4.56], [0.34, 6.64, 4.95], [1.6, 0.54, 2.7], [10.22, 9.44, 9.83], [2.94, 5.97, 8.82], [4.44, 3.79, 4.36], [8.42, 1.99, 5.78], [9.78, 10.25, 6.93], [4.03, 9.82, 7.28], [0.84, 6.98, 0.15]], "O": [[0.85, 5.48, 2.43], [10.59, 1.36, 9.06], [3.25, 1.48, 0.71], [5.26, 5.49, 2.53], [9.9, 3.56, 7.82], [0.31, 5.98, 8.23], [6.08, 10.55, 8.47], [2.3, 10.14, 5.37], [7.02, 4.87, 0.76], [1.39, 10.28, 7.66], [1.85, 3.35, 3.76], [9.85, 7.42, 2.77], [7.16, 10.29, 5.87], [9.77, 1.72, 3.5], [7.72, 0.13, 10.56], [3.96, 9.99, 2.24], [8.46, 8.73, 1.17], [6.65, 4.14, 6.1], [2.96, 5.66, 4.4], [0.87, 8.99, 1.59], [3.79, 3.53, 9.75], [0.5, 1.49, 5.62], [5.78, 1.87, 10.16], [4.94, 7.75, 2.26], [3.39, 4.25, 1.78], [6.25, 2.06, 4.3], [7.18, 9.27, 3.13], [9.82, 0.49, 1.3], [4.46, 5.8, 0.36], [8.83, 3.08, 10.21]], "Si": [[4.27, 5.04, 9.56], [3.23, 0.8, 2.17], [2.05, 6.98, 4.71], [4.86, 0.68, 7.66], [8.34, 0.53, 6.73], [6.81, 9.14, 4.73], [9.37, 2.39, 8.82], [1.3, 5.84, 9.54], [9.56, 5.15, 7.86], [1.08, 8.69, 10.58], [6.81, 2.54, 5.75], [2.85, 10.14, 8.56], [4.13, 1.98, 10.06], [9.08, 10.0, 0.4], [10.55, 10.43, 8.47], [0.56, 4.05, 3.1], [0.13, 1.36, 2.26], [9.86, 7.92, 4.33], [3.31, 6.3, 7.24], [0.67, 10.45, 5.82], [4.13, 8.71, 3.2], [5.37, 3.98, 7.15], [3.31, 3.41, 3.15], [8.35, 4.62, 10.43], [6.91, 0.91, 9.44], [10.51, 6.49, 1.54], [7.96, 6.82, 6.28], [1.29, 9.46, 3.08], [9.87, 2.38, 4.98], [3.55, 9.14, 5.85]]}}, "density": {"method": "The volume that VASP's r²SCAN+rVV10 gave after the learned potential's quench.", "known_error": "It was 4% from the measured density (root mean square) in 45 oxide glasses and dense films.", "g_per_cm3": 2.54}, "thermal_conductivity": {"method": "Calculated by the harmonic theory of Allen and Feldman, in r²SCAN+rVV10 without spin, by our plane-wave PAW DFT code. That relaxed the cell's atoms again at its volume, to 0.003 eV/Å, and found its force constants by perturbation theory, at 500 eV and Γ. They were interpolated to 4×4×4 wavevectors, with the long-ranged forces of the Born charges. A mode's diffusivity sums its couplings to the others by the heat flux, and we gave that sum's delta function a Gaussian's standard deviation of 1.8 meV, which is four spacings of the lower half of the modes. The modes have Bose–Einstein statistics, and the structure is frozen at every temperature. Anharmonicity, the long free paths of sound waves, any electrons' heat and a film's interfaces are left out.", "known_error": "It usually reads low, and it failed its check on films. For about 55 bulk oxide glasses at room temperature, it gave a median 0.8 of the measured value, and 0.65 to 1.1 for eight in ten. About a quarter of those were measured as diffusivities, which we multiplied by our own heat capacities. For 19 oxide and nitride films the median was 0.8 too, but that range was 0.5 to 1.6, and it predicted the changes between one laboratory's films no better than assuming none. In–Zn and In–Ga–Zn oxides read 0.45 to 0.75, and no oxide of Hf or Zr could be checked. Other temperatures are nearly unchecked, and the cold values can be much lower still, as Si₃N₄'s was at 100 K.", "at_300_k_w_per_m_k": 1.06, "along_x_y_and_z_at_300_k_w_per_m_k": [1.05, 1.02, 1.1], "by_temperature_w_per_m_k": {"100 K": 0.43, "150 K": 0.659, "200 K": 0.831, "250 K": 0.96, "300 K": 1.06, "400 K": 1.19, "500 K": 1.28, "600 K": 1.33}}, "dielectric_response": {"method": "Perturbation theory in r²SCAN+rVV10 by our DFT code, on a shifted 2×2×2 mesh, with the ions' part from the harmonic modes at Γ. One soft mode can dominate that part in a cell.", "known_error": "These weren't themselves checked against measurements. In 356 oxide cells both constants were a median 2% above those of a method in VASP, whose static constant erred by about 25% against measured oxides. That one was 1.6 to 1.8 times too high for five of nine films with much La or Zr, and only 0.4 to 0.6 of the four highest measured constants, those of Nb₂O₅, SrTa₂O₆, LaLuO₃ and a bismuth borate.", "electronic_dielectric_constant": 3.04, "static_dielectric_constant": 5.83, "mean_born_charges_e": {"B": 2.1, "N": -2.13, "O": -1.82, "Si": 3.25}}, "notes_on_the_results": {"caution": ["In this cell, as last relaxed in r²SCAN+rVV10 by our DFT code, boron has only two neighbours within 2 Å at 1 of 9 sites. The learned potential's fast quench often leaves such atoms, which a real glass needn't have. In r²SCAN+rVV10, cells with them typically have a harmonic mode at 1,800 to 2,100 cm⁻¹, which cells without them lack."]}, "run_times": ["r²SCAN+rVV10 relaxation, perturbation theory with a field and Allen–Feldman sums in our DFT code (98 atoms): 363 s on 16 vCPUs (AMD EPYC)."]}